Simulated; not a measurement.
{"step": "SiBr* → Br* + Si*", "face": "C54-TiSi₂(111)", "about": "Part of a network of reactions for the thermal atomic layer deposition of TiSi2 on itself. The slab was cut from the crystal at rev-vdW-DF2's lattice (a = 4.805, b = 8.267, c = 8.541 Å), and is 6.9 Å thick, with its lowest 42% of atoms held and Si outermost. In rev-vdW-DF2 it had the lowest surface energy of 26 endings of 9 low-index faces that aren't polar, each in its smallest cell, at chemical potentials midway between those of the film's equilibria with its two neighbouring solids. In rev-vdW-DF2's tests of this slab with Cl, CO and an adatom, a finer k-mesh than the energies' moved an energy of adsorption by up to 0.01 eV (1.1%), a wider cell (where the site was the same) by 0.006 eV (0.5%), and more held layers by 0.04 eV (3.5%), where the percentages are of those energies' mean size. The film is taken to be this form of the crystal, though it may grow in another, or be amorphous.", "method": "Plane-wave PAW DFT in our DFT code. rev-vdW-DF2 made the structures and vibrations, from starts that learned potentials proposed, and r²SCAN+rVV10, optB88-vdW and RPBE are single points on those structures. optB88-vdW is close kin to rev-vdW-DF2, so their agreement shows little, and RPBE has no dispersion, so it binds large fragments too weakly. A star marks what is adsorbed. Each fragment is alone in its cell on a clean face, where a film that grows is crowded and rough. Energies are electronic, with no zero-point energy unless they say so. The slab is Ti24Si48, with its lowest 30 atoms held, in a cell of 1.36 nm² by 22.5 Å, with a dipole correction. Its k-mesh is 2×2 shifted for structures and 3×3 for energies, which are extrapolated from a Gaussian smearing of 0.2 eV. Each energy had a search for lower electronic states. rev-vdW-DF2's also tested for a magnet, and the other methods have spin only where it found one. Wavenumbers are with the slab held still, so by the reduced mass the stretch of a bond to one of its atoms is too low, by up to about half where that atom is much the lighter. Reactants and products are each at their lowest found, and apart, from runs that aren't among those timed here. Atoms count as bonded within 1.22 times the sum of their covalent radii plus 0.1 Å, and hollows of different stacking aren't told apart.", "search": "The learned potential PET-MAD began 18 scans and 40 guesses with the bonds half made, and refined the lowest, which it also tried at 24 other places. Another learned potential climbed from 32 copies of the lowest tops. DFT tried 4 of the lowest paths, and a lower one may exist. Moves between sites and conformers are taken to be faster than the step. One calculator jumped between all these structures, which is the likely cause of any warning on its trajectory's energy.", "known_errors": ["Against 15 barriers of small molecules on Ru, Rh, Ir and NiAl, derived from measurements (three are those of functionals that match molecular beams, one of them RPBE), the mean absolute error was 0.41 eV (46% of the mean size) in rev-vdW-DF2, 0.50 (55%) in r²SCAN+rVV10, 0.35 (39%) in optB88-vdW and 0.16 (18%) in RPBE. On average rev-vdW-DF2 put the 7 from the gas 0.56 eV (77%) too low, the 5 splittings on the surface 0.29 eV (31%) too low and the 3 recombinations 0.28 eV (22%) too high. In rev-vdW-DF2, 29 differences between them of over 0.2 eV (0.87 on average) were 58% off, and 86% had the right sign. So rev-vdW-DF2 missed our pass mark (0.2 eV and 25%, with differences under 50% off and 85% right in sign). RPBE met it. Trends between faces are barely tested. No measured case had a halogen, a precursor or a large ligand, or was on Mo or a silicide.", "A random 162 steps were searched again on PET-MAD alone, about three times as hard and from another seed. In rev-vdW-DF2 its top was over 0.1 eV lower (about 14% of a typical barrier) in 24, and that much higher in 11. Only 10 of the lower ones were converged saddles that lead to the products, and those were at most 0.5 eV lower.", "As a test of the program alone, VASP made r²SCAN+rVV10 single points on the same structures for 1099 steps of smaller fragments without spin. Its barriers differed from our DFT code's by a mean 0.004 eV (0.6% of their mean size), and by at most 0.03."], "outcome": "The top is a saddle that was converged on DFT's forces, with a negative curvature along its mode. DFT relaxations from its two sides gave the structures before and after it. Those could stop at 0.05 eV/Å, so either may be a shelf and no true minimum.", "top_above_the_reactants_eV": {"rev-vdW-DF2": 0.27, "r²SCAN+rVV10": 0.36, "optB88-vdW": 0.22, "RPBE": 0.33, "range": "0.14 eV, 47% of their mean size (0.14 eV without RPBE)"}, "reaction_energy_eV": {"rev-vdW-DF2": -0.06, "r²SCAN+rVV10": -0.11, "optB88-vdW": -0.11, "RPBE": -0.06, "range": "0.05 eV, of values near zero (0.05 eV without RPBE)", "signs": "agree"}, "rates": {"about": "By transition-state theory, at kT/h over the highest in free energy of the top and the two sides, with no tunnelling, diffusion or count of equivalent paths. Where two fragments meet, a constant is per site, and is to be multiplied by both coverages. The adsorbate's atoms vibrate harmonically on a rigid slab, with imaginary modes and those under 50 cm⁻¹ raised to that, which understates the entropy of what is loosely bound.", "°C": [200, 300, 400], "forward": {"rev-vdW-DF2_zero_point_change_to_the_top_eV": -0.02, "rev-vdW-DF2_prefactor_over_the_top_at_300_°C_per_s": "4.5e+12", "log10_rate_constant_per_s": {"rev-vdW-DF2": [9.9, 10.4, 10.8], "r²SCAN+rVV10": [9.0, 9.7, 10.1], "optB88-vdW": [10.5, 10.9, 11.2], "RPBE": [9.4, 10.0, 10.4], "range": [1.5, 1.2, 1.1], "range_without_RPBE": [1.5, 1.2, 1.1]}}, "backward": {"rev-vdW-DF2_zero_point_change_to_the_top_eV": -0.02, "rev-vdW-DF2_prefactor_over_the_top_at_300_°C_per_s": "4.7e+12", "log10_rate_constant_per_s": {"rev-vdW-DF2": [9.3, 9.9, 10.3], "r²SCAN+rVV10": [7.7, 8.6, 9.2], "optB88-vdW": [9.3, 9.9, 10.3], "RPBE": [8.7, 9.4, 9.9], "range": [1.6, 1.3, 1.1], "range_without_RPBE": [1.6, 1.3, 1.1]}}}, "in_rev-vdW-DF2": {"apart": {"SiBr*": "Si to 3 Si and 2 Ti", "Br*": "Br to 1 Si and 1 Ti", "Si*": "Si to 3 Si and 2 Ti"}, "along_the_path": {"before": {"eV_against_the_top_on_the_structures_mesh": -0.02, "parting_Si1–Br2_Å": 2.47, "bonded": "Si to 2 Si and 1 Ti; Br to 1 Si and 1 Ti"}, "top": {"eV_against_the_top_on_the_structures_mesh": 0.0, "parting_Si1–Br2_Å": 2.71, "bonded": "Si to 3 Si and 2 Ti; Br to 1 Si and 1 Ti"}, "after": {"eV_against_the_top_on_the_structures_mesh": -0.13, "parting_Si1–Br2_Å": 3.38, "bonded": "Si to 3 Si and 2 Ti; Br to 1 Si and 1 Ti"}}, "at_the_top": {"bonds_to_the_slab_Å": {"Si1–Si(s)": [2.39, 2.42, 2.91], "Si1–Ti(s)": [2.81, 3.14], "Br2–Si(s)": [2.65], "Br2–Ti(s)": [2.91]}, "own_bonds_Å": {"Si1–Br2": 2.71}, "bader_charge_e": -0.41, "bader_charges_e": {"Si1": 0.09, "Br2": -0.49}, "work_function_eV": {"clean": 4.68, "with_it": 4.81}, "d_band_centre_of_the_bonded_atoms_when_clean_eV": 1.08, "largest_move_of_a_slab_atom_Å": 0.25, "wavenumbers_cm-1": "59i 50 77 130 222 264", "structure_Å": "Si1 0.00 0.00 1.09; Br2 -2.54 -0.42 1.93; Ti(s) 1.02 0.74 -1.79; Ti(s) -1.99 0.02 -0.89; Si(s) -0.11 -1.61 -0.67; Si(s) 2.21 -1.57 0.02; Si(s) -0.62 2.15 0.17; Si(s) -3.68 -1.74 -0.07"}}, "notes_on_the_results": {"doubts": ["Si* moves an atom of the slab by 0.77 Å, so it doesn't simply lie on the face as that was cut."]}, "run_times": ["a search for a fragment's poses with the learned potential PET-MAD (74 atoms): 145 s on 16 vCPUs (AMD EPYC).", "a search for a step's saddles with the learned potential PET-MAD (74 atoms): 421 s on 16 vCPUs (AMD EPYC).", "rev-vdW-DF2 search for a saddle and its ends in our DFT code, with the learned potential PET-MAD choosing the steps, 2 runs (74 atoms): 208 to 558 s each on 16 vCPUs (AMD EPYC, Intel Xeon).", "rev-vdW-DF2 relaxation of a slab in our DFT code (72 atoms): 25 s on 16 vCPUs (AMD EPYC).", "rev-vdW-DF2 single point on a slab in our DFT code, with a search for lower electronic states, 3 runs (72 to 74 atoms): 15 to 257 s each on 16 vCPUs (AMD EPYC).", "r²SCAN+rVV10 single point on a slab in our DFT code, with a search for lower electronic states, 2 runs (72 to 74 atoms): 68 to 112 s each on 16 vCPUs (AMD EPYC).", "optB88-vdW single point on a slab in our DFT code, with a search for lower electronic states, 2 runs (72 to 74 atoms): 23 to 40 s each on 16 vCPUs (AMD EPYC).", "RPBE single point on a slab in our DFT code, with a search for lower electronic states, 2 runs (72 to 74 atoms): 31 s each on 16 vCPUs (AMD EPYC).", "searches for saddles and their ends with a learned potential, and not DFT (74 atoms): 18 s on one shared H100.", "rev-vdW-DF2 force constants of an adsorbate by finite differences in our DFT code (74 atoms): 151 s on 16 vCPUs (AMD EPYC)."]}